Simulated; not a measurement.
{"property": "adsorption energy", "adsorbate": "AlMe2(OiPr)", "adsorbate_name": "isopropoxodimethylaluminium", "adsorbate_formula": "C5H13AlO", "surface": "TiN(111), with a full layer of O in the places of the next N, and H on one O in three", "series": ["Adsorption of compounds of Al on TiN(111), with a full layer of O in the places of the next N, and H on one O in three, changing the ligands", "Adsorption of AlMe2(OiPr) on the metals, nitrides and oxides that meet in selective deposition, changing the surface", "Adsorption of AlMe2(OiPr) on TiN(111), changing how the surface is ended"], "definition": "The energy of the slab with one adsorbate, less those of the relaxed clean slab and the free adsorbate, so that a negative one means binding. It has no zero-point, thermal or spin–orbit term.", "method": "Plane-wave PAW DFT, with a dipole correction and Gaussian smearing of 0.2 eV, extrapolated to none. r²SCAN+rVV10 relaxed the slabs at a cutoff of 570 eV with a shifted 2×2 mesh, and their energies are single points with a shifted 3×3 mesh. rev-vdW-DF2 and vdW-DF2 each relaxed the lowest structure and its references again, with no search of its own (so a looser form may be lower in it) and with the slab scaled to its own lattice, at 510 eV (570 for vdW-DF2). The free adsorbate is in a box, at Γ with 0.01 eV of smearing, relaxed from a conformer that the learned potential OrbMol chose. The DFT code's cutoffs are the middle of a smooth edge, and its single points have its search for lower electronic states. The slab's runs have no spin.", "slab": "The slab was cut from the bulk crystal, with 7 atomic layers, of which 4 are Ti. The lowest 3 are held at the bulk's places. A held layer of O covers its back. Its cell has 48 Ti, 36 N, 24 O and 4 H, and one adsorbate on one side, which is 1.08 per nm².", "search": "The learned potential PET-MAD with D3 and another learned potential proposed poses from 240 starts and 48 further moves. DFT took a few steps in 20 trials, and went on to relax 8. The search was for the whole molecule, and didn't look for its reactions, whose products may lie much lower. Starts were put in contact, so a barrier may lie between the gas and a structure here.", "known_errors": "This sort of face wasn't checked against measurements. On others r²SCAN+rVV10 mostly bound small adsorbates too strongly, with mean errors of 23% for atoms, radicals and CO on bare metals, 31% for other molecules there and 41% on bare conducting compounds. Against the RPA on its own structures, on Cu, Ru, Mo and TiN, r²SCAN+rVV10 bound molecules more strongly by 0.42 eV on average (44%, in 38 cases), and atoms and radicals by 0.45 eV (12%, in 17). rev-vdW-DF2 did so by 21% and 13%. In 70 random cases, two searches that were at least as thorough as this one differed by over 0.05 eV in five (by up to 1.2 eV, or about 50%), and in a sixth only one of them found a minimum with the molecule whole. So a lower structure is missed in a few per cent or more. In 25 cases, 1.3 to 2 times the area moved the energy by 0.02 eV on average (1%), and 0.19 at most. On ten metallic faces two more held layers moved CO's and O's energies by 0.06 eV on average (2%), and by 0.13 at most.", "notes": ["The full, ordered layer is an idealised ending.", "The energies count from a single molecule, but its vapour can be largely dimers or larger clusters, from which it would bind less strongly."], "adsorption_energy_eV": {"r²SCAN+rVV10": -0.71, "rev-vdW-DF2": -0.62, "vdW-DF2": -0.62}, "agreement": "The 3 functionals agree on the sign. They span 0.09 eV, or 13% of r²SCAN+rVV10's value.", "lower_product_from_another_start": {"about": "So in r²SCAN+rVV10 the whole adsorbate is at best metastable. The barrier to this wasn't calculated and may be high, and other products may lie lower.", "binding": "It has become C5H14AlO (with H from the slab, bonded to the surface's O). Within the slab 1 O–H bond opened.", "energy_from_the_same_zero_eV": {"r²SCAN+rVV10": -2.59, "rev-vdW-DF2": -2.31, "vdW-DF2": -2.05}}, "log10_of_the_desorption_rate_per_s": {"about": "Only an estimate, which takes the binding energy for the barrier. Its prefactor of 1e16 per second is assumed, and could be off by two or three powers of ten. Each 0.1 eV of error in the energy is about another, and r²SCAN+rVV10 mostly binds too strongly, so the true rate is probably higher, and may lie outside the range. A reaction may come first.", "150 °C": {"r²SCAN+rVV10": 8, "range_over_the_functionals": [8, 9]}, "300 °C": {"r²SCAN+rVV10": 10, "range_over_the_functionals": [10, 11]}}, "in_r²SCAN+rVV10": {"geometry": {"about": "A bond here is a distance within 0.4 Å of the sum of two covalent radii, or 0.3 Å with H.", "binding": "No atom of it is within bonding distance of the surface, and it has no ordinary hydrogen bond.", "pair_that_comes_nearest_to_a_bond_ang": {"adsorbate C to surface H": 2.16}, "height_of_its_lowest_C_over_the_outermost_O_ang": 2.92, "largest_move_in_the_slab_but_for_H_ang": {"O": 0.02}, "shortest_distance_to_its_periodic_images_ang": 4.82}, "parts_of_the_energy_eV": {"straining_the_slab": 0.01, "straining_the_adsorbate": 0.01, "between_its_periodic_images_without_the_slab": -0.01, "joining_the_two_in_those_shapes": -0.72}, "rVV10's_term_within_the_whole_eV": -0.41, "bader_charges_e": {"net_on_the_adsorbate's_atoms": 0.04}, "dipole_of_the_free_adsorbate_debye": 0.88, "work_function_clean_and_covered_eV": [3.53, 3.7], "structure": {"about": "In Å, from the slab's nearest atom, with z along the outward normal.", "cell_ang": [[10.347, 0.0, 0.0], [-5.174, 8.961, 0.0], [0.0, 0.0, 34.0]], "adsorbate": ["Al 1.93 -1.01 3.48", "C 1.40 -0.65 5.31", "H 1.25 0.42 5.49", "H 2.15 -1.00 6.03", "H 0.45 -1.14 5.55", "C 0.92 -0.48 1.89", "H 0.64 -1.38 1.33", "H 1.56 0.13 1.25", "H 0.02 0.08 2.14", "C 4.10 -3.78 2.04", "C 4.06 -2.26 2.06", "C 5.45 -1.66 2.04", "O 3.39 -1.84 3.24", "H 4.60 -4.15 1.14", "H 3.09 -4.19 2.09", "H 4.64 -4.15 2.92", "H 3.51 -1.91 1.17", "H 5.40 -0.57 2.10", "H 6.02 -2.00 2.92", "H 6.00 -1.95 1.14"], "nearest_atoms_of_the_slab": ["H 0.00 0.00 0.00", "H 2.56 -4.44 0.01", "H 5.14 -0.01 0.01", "O 2.52 -1.45 -1.06", "O 5.11 -2.95 -1.07", "O -0.07 0.04 -0.97", "O 7.69 -1.45 -1.06", "O 2.52 1.53 -1.06", "O 5.11 -5.93 -1.06", "O -0.06 -2.94 -1.06", "O 2.53 -4.44 -0.95", "O 5.11 0.04 -0.95", "H 7.69 -4.45 0.02", "Ti 6.01 -1.52 -2.09", "Ti 3.42 -2.87 -2.08", "Ti 0.84 -1.51 -2.09", "Ti 5.89 -4.43 -2.09", "O 7.69 -4.44 -0.95", "Ti 0.83 1.61 -2.07", "Ti 3.30 0.05 -2.08", "Ti 3.43 -6.00 -2.08"]}}, "as_the_other_functionals_relaxed_it": {"rev-vdW-DF2": {"lattice_longer_by_percent": 0.1, "distance_from_its_C_to_H_ang": 2.19}, "vdW-DF2": {"lattice_longer_by_percent": 2.5, "distance_from_its_C_to_H_ang": 2.33}}, "orbital_levels_from_the_vacuum_eV": {"about": "An empty level within 1.2 eV of the vacuum is left out.", "r²SCAN+rVV10": {"free_adsorbate": {"highest_filled": -6.43}}}, "runs_below": "They are those on the slab with its adsorbate, and any that ran out of memory. The references' had like inputs, and are left out with their warnings. The first steps were stopped after six on purpose, which the DFT code can call a failure.", "run_times": ["run in the DFT code that needed more memory: 39 s on 8 vCPUs (AMD EPYC).", "relaxations with a learned potential, and not DFT (132 atoms): 42 s on one shared H100.", "search for poses with the learned potential PET-MAD-S 1.6.0 and D3 (132 atoms): 1,318 s on 16 vCPUs (Intel Xeon).", "r²SCAN+rVV10 first steps from several poses in the DFT code, 6 runs (132 atoms): 473 to 2,492 s each on 8 vCPUs (AMD EPYC, Intel Xeon).", "r²SCAN+rVV10 relaxation, 8 runs (132 atoms): 269 to 3,288 s each on 8 vCPUs (AMD EPYC, Intel Xeon).", "r²SCAN+rVV10 single point, 2 runs (132 atoms): 303 to 1,131 s each on 16 vCPUs (AMD EPYC, Intel Xeon).", "rev-vdW-DF2 relaxation, 2 runs (132 atoms): 875 to 967 s each on 8 vCPUs (Intel Xeon).", "rev-vdW-DF2 single point, 2 runs (132 atoms): 76 to 261 s each on 16 vCPUs (AMD EPYC, Intel Xeon).", "vdW-DF2 relaxation, 2 runs (132 atoms): 631 to 1,835 s each on 8 vCPUs (AMD EPYC, Intel Xeon).", "vdW-DF2 single point, 2 runs (132 atoms): 109 to 133 s each on 16 vCPUs (AMD EPYC, Intel Xeon)."]}